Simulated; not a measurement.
{"formula": "YH2Br", "space_group": "P-3m1", "property": "lattice thermal conductivity", "of": {"temperature_K": 300}, "method": {"name": "the phonons' Boltzmann equation with three-phonon, four-phonon and isotope scattering, and wave-like tunnelling between branches, on forces from r²SCAN+rVV10", "program": "The DFT code, phono3py 4.13 and FourPhonon 1.3, with our own scripts for the force constants", "known_error": "In our test of r²SCAN+rVV10 near 300 K on 14 crystals of layers or chains, and none of molecules, it was typically a factor of 1.4 from the measured value, and mostly too high. None of those was a metal or a magnet, or held hydrogen."}, "notes": ["The crystal is taken as perfectly ordered, and any mixing of its elements on one kind of site, as in a solid solution, would usually lower the conductivity, and greatly if their masses differ widely.", "The conductivity is a mean over directions, for the perfect lattice as it is at 0 K, whether or not that survives to this temperature.", "The force constants were fitted to the forces in 108 randomly displaced supercells, with Born charges found by perturbation theory with r²SCAN.", "Across weak bonds the value is the least sure: in three layered crystals, other random supercells moved it by 11 to 24%, and the ratio of the best direction to the worst by up to 37%.", "The strongest bonds set the cubic forces' share, which says little of a loosely held atom.", "The carriers' medians are weighted by the heat that each mode carries, and that of the free path needn't be the product of the other two. These medians follow whichever modes still carry the heat, so more scattering can raise them.", "The carriers' speed along a direction is only its part that way, and the figures that name no direction are of the mean.", "Branches are counted from the lowest at each wavevector.", "The phonons' mesh has 1,445 wavevectors, and a listed mode's share of the heat is that of all its equivalent wavevectors together. The modes nearest Γ also stand for the longer waves that the mesh misses, so their shares, and those of the lowest frequencies, depend on the mesh.", "Tunnelling between branches is in the conductivity, and is left out of the shares of the heat and of the medians.", "The grains' walls are taken to scatter every phonon. The values by axis within one grain include tunnelling.", "Hydrogen's zero-point motion is large, and its effect on the force constants is left out. In our test, r²SCAN gave LiH 1.5 times its measured conductivity, and NaH 3 times a pressed pellet's.", "Wavevectors q are in the reciprocal axes of the conventional cell.", "The remaining notes are on the crystal's structure and ground state.", "The gap in r²SCAN+rVV10 is typically 20 to 30% too narrow, by our tests."], "structure": {"cell": {"a": 3.742, "c": 10.302}, "sites": [["Y", "2d", "1/3", "2/3", 0.1553], ["H", "2c", 0, 0, 0.1365], ["H", "2d", "1/3", "2/3", 0.9401], ["Br", "2d", "1/3", "2/3", 0.6565]], "relaxed_in": "r²SCAN+rVV10", "starting_structure": "a calculated one from the Alexandria database"}, "values": {"conductivity_W_per_m_K": 9.1, "conductivity_by_axis_W_per_m_K": {"a": 13, "b": 13, "c": 1.8}, "isotopically_pure_conductivity_W_per_m_K": 9.2, "conductivity_in_100_nm_grains_W_per_m_K": 6.2, "conductivity_by_axis_within_one_100_nm_grain_W_per_m_K": {"a": 8.9, "b": 8.9, "c": 0.71}, "frequency_below_which_heat_is_carried_in_100_nm_grains_cm-1": {"50%": 90, "90%": 187}, "percent_of_heat_by_the_lowest_three_branches_in_100_nm_grains": 48, "lattice_thermal_diffusivity_mm2_per_s": 5.8, "isochoric_heat_capacity_MJ_per_m3_K": 1.58, "heat_carriers": {"median_free_path_nm": 29, "median_speed_km_per_s": 2.4, "median_lifetime_ps": 11, "percent_of_heat_capacity_that_carries_half_the_heat": 4.1}, "heat_carriers_along_the_best_direction": {"median_speed_km_per_s": 2.0, "median_lifetime_ps": 11, "percent_of_heat_capacity_that_carries_half_the_heat": 3.0}, "heat_carriers_along_the_worst_direction": {"median_speed_km_per_s": 2.3, "median_lifetime_ps": 83, "percent_of_heat_capacity_that_carries_half_the_heat": 0.07}, "frequency_below_which_heat_is_carried_cm-1": {"50%": 76, "90%": 167}, "percent_of_heat_by_frequency_cm-1": {"0 to 25": 12, "25 to 50": 22, "50 to 75": 16, "75 to 100": 19, "100 to 125": 11, "125 to 150": 5, "150 to 175": 6, "175 to 200": 3, "200 to 225": 2, "over 225": 4}, "percent_of_heat_by_branch": {"1": 22, "2": 18, "3": 19, "4": 10, "5": 9, "6": 5, "7 to 24": 17}, "modes_that_carry_the_most_heat": [{"branch": 3, "at": "q = (1/17, 0, 0)", "equivalent_wavevectors": 6, "frequency_cm-1": 33, "speed_km_per_s": 5.2, "lifetime_ps": 50, "percent_of_heat": 3.6}, {"branch": 2, "at": "q = (1/17, 0, 0)", "equivalent_wavevectors": 6, "frequency_cm-1": 20, "speed_km_per_s": 3.2, "lifetime_ps": 95, "percent_of_heat": 2.6}, {"branch": 3, "at": "q = (0, 1/17, 1/5)", "equivalent_wavevectors": 6, "frequency_cm-1": 34, "speed_km_per_s": 5.0, "lifetime_ps": 41, "percent_of_heat": 2.5}, {"branch": 3, "at": "q = (1/17, 0, 1/5)", "equivalent_wavevectors": 6, "frequency_cm-1": 35, "speed_km_per_s": 5.0, "lifetime_ps": 38, "percent_of_heat": 2.4}, {"branch": 2, "at": "q = (1/17, 0, 1/5)", "equivalent_wavevectors": 6, "frequency_cm-1": 22, "speed_km_per_s": 3.0, "lifetime_ps": 70, "percent_of_heat": 1.6}, {"branch": 1, "at": "q = (0, 1/17, 1/5)", "equivalent_wavevectors": 6, "frequency_cm-1": 22, "speed_km_per_s": 2.4, "lifetime_ps": 110, "percent_of_heat": 1.5}, {"branch": 2, "at": "q = (0, 1/17, 1/5)", "equivalent_wavevectors": 6, "frequency_cm-1": 22, "speed_km_per_s": 3.0, "lifetime_ps": 62, "percent_of_heat": 1.4}, {"branch": 1, "at": "q = (1/17, 0, 0)", "equivalent_wavevectors": 6, "frequency_cm-1": 10, "speed_km_per_s": 2.0, "lifetime_ps": 110, "percent_of_heat": 1.4}], "heat_capacity_weighted_anharmonic_linewidth_percent_of_frequency": 1.3, "cubic_forces_at_classical_thermal_displacements_percent_of_harmonic": 19, "four_phonon_percent_of_heat_carrying_phonons_scattering": 5, "tunnelling_percent_of_conductivity": 1}, "ground_state": {"method": "r²SCAN+rVV10", "program": "dft", "energy_above_hull_meV_per_atom": 0, "magnetic_order": "none"}, "notes_on_the_results": {"notes": ["The conductivity would be 7% higher without four-phonon scattering, and 4% lower in the relaxation-time approximation.", "Our own correction for the longest sound waves, which phono3py's mesh samples poorly, gives 8% of the conductivity.", "By the fitted force constants, the lowest optical mode at Γ is 53 cm⁻¹, moving the atoms mostly perpendicular to c, with 60% of its kinetic energy on Br and 39% on Y; and the lowest mode of the waves that double the cell, at A, is 16 cm⁻¹, moving the atoms mostly perpendicular to c, with 54% of its kinetic energy on Y and 45% on Br. Under 40 cm⁻¹ the fit can be off by tens of cm⁻¹, and can hide a weak instability. A mode can be low because its atoms are heavy, so these shares needn't show which atom is held most loosely.", "A separate calculation of its harmonic spectrum, by frozen waves, found no imaginary mode at its own wavevectors."]}, "run_times": {"this_property": ["Drawing of randomly displaced supercells: 1 s on 4 vCPUs (AMD EPYC).", "r²SCAN+rVV10 single point, 88 runs: from 4 s (40 atoms, 10 k-points) to 23 s (40 atoms, 20 k-points) on 16 vCPUs, summing to 13 min.", "r²SCAN+rVV10 single point, 24 runs (24 atoms): from 17 s (18 k-points) to 25 s (20 k-points) on 4 vCPUs (Intel Xeon), summing to 8.5 min.", "r²SCAN DFPT permittivity and Born charges with their ground state (8 atoms, 144 k-points, further k-points of its own for the field's response): 9 s on 16 vCPUs (AMD EPYC).", "phono3py and FourPhonon, phonon Boltzmann transport with three-phonon scattering and randomly sampled four-phonon processes, after a fit of force constants to given forces (8 atoms, 1,445 three-phonon q-points): 6.0 min on 16 vCPUs (AMD EPYC).", "Together these used 5.6 vCPU-hours."]}}